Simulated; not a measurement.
{"formula": "MnNi9Sn2", "space_group": "P4/mmm", "property": "plasma frequency and Fermi velocity", "method": {"name": "r²SCAN", "program": "The DFT code and BoltzTraP2 26.3.1", "known_error": "In our tests on 28 metals, its plasma frequencies missed the measured ones by 13% in the median and were mostly too high, most of all in the magnets Fe and FeSn, at 1.7 and 2.6 times the measured."}, "notes": ["BoltzTraP2 interpolated the bands from 889 irreducible k-points. The sums over the Fermi surface are at 300 K, without spin–orbit coupling. The plasma frequency is Drude's, unscreened. All electrons are taken to have one mean free path λ, which isn't calculated. Correlations that make electrons heavier are left out.", "These are the figures of the magnetic order that is given, and can change much with that order.", "The remaining notes are on the crystal's structure and ground state.", "r²SCAN can give a metal moments that are too large, or that the real one lacks, and can choose the wrong order."], "caution": "The crystal's structure or ground state is in some doubt; see the notes after the results.", "values": {"plasma_frequency_eV": 3.28, "rms_fermi_velocity_1e5_m_per_s": 2.77, "resistivity_times_mean_free_path_1e-16_ohm_m2": 16.6, "lowest_plasma_frequency_eV": 3.06, "highest_plasma_frequency_eV": 3.39, "resistivity_times_mean_free_path_along_best_axis_1e-16_ohm_m2": 15.7, "resistivity_times_mean_free_path_along_worst_axis_1e-16_ohm_m2": 18.7, "spin_polarisation_of_current_percent": 57}, "structure": {"cell": {"a": 3.656, "c": 10.89}, "sites": [["Mn", "1a", 0, 0, 0], ["Ni", "1c", 0.5, 0.5, 0], ["Ni", "2e", 0, 0.5, 0.5], ["Ni", "2h", 0.5, 0.5, 0.331], ["Ni", "4i", 0, 0.5, 0.1564], ["Sn", "2g", 0, 0, 0.3274]], "relaxed_in": "r²SCAN", "starting_structure": "a calculated one from the Alexandria database"}, "ground_state": {"method": "r²SCAN", "program": "dft", "energy_above_hull_meV_per_atom": 22, "magnetic_order": "ferromagnetic", "kind_of_order_is_decided_in_this_method": false}, "notes_on_the_results": {"notes": ["The plasma frequency is 3.39 eV in the ab plane and 3.06 along c, with a root mean square of 3.28.", "The resistivity times λ is 15.7 × 10⁻¹⁶ Ω m² in the ab plane and 18.7 along c, with a harmonic mean of 16.6.", "The mean plasma frequency is 2.90 eV for the majority spin and 1.53 eV for the minority spin, which add in squares. In these sums the two spins have 0.16 and 0.49 states per eV and atom, with root-mean-square velocities of 4.93 and 1.49 × 10⁵ m/s. With one relaxation time, the current's spin polarisation is 57%, in favour of the majority spin.", "The remaining notes are on the crystal's structure and ground state.", "The magnetic order is undecided, since the lowest states are too close to rank with confidence."]}, "run_times": {"this_property": ["r²SCAN single point with band energies, 9 runs (12 atoms, 784 k-points, spin-polarised): from 23 s (bands at 60 k-points) to 49 s (bands at 320 k-points) on 16 vCPUs (AMD EPYC), summing to 5.4 min.", "BoltzTraP2, band interpolation and Boltzmann transport, 4 runs (12 atoms, 21 bands): from 10 s (60 irreducible k-points) to 17 s (889 irreducible k-points) on 4 vCPUs (AMD EPYC), summing to 50 s.", "Together these used 89 vCPU-minutes."]}}